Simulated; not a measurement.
{"material": "amorphous As₄₁Ge₂₂S₃₇", "nominal_atomic_percent": {"As": 41.0, "Ge": 22.0, "S": 37.0}, "how_its_cells_were_made": "A learned potential (a NEP) cooled 6 melts of about 100 atoms (starting temperature 1200 K) at 0.7 K/ps, under 0.3 GPa, and another, PET-MAD, annealed them. VASP, in r²SCAN+rVV10 without spin, then relaxed each glass's atoms and volume at 0 K. The melts were cooled under a load, which was chosen to bring six trial glasses near their measured densities. So fast a quench leaves more disorder than a real glass has, and the composition may really crystallise or unmix.", "cell": "Number 3 of 6. One cell's values scatter about the glass's.", "atoms_in_the_cell": {"As": 40, "Ge": 22, "S": 36}, "structure": {"method": "A learned potential's quench, last relaxed in r²SCAN+rVV10 by our DFT code.", "cubic_cell_side_angstrom": 13.559, "positions_angstrom": {"As": [[0.1, 3.71, 8.6], [4.43, 7.58, 7.85], [10.48, 6.75, 4.04], [1.97, 9.66, 9.55], [4.74, 3.8, 4.77], [11.93, 1.09, 3.93], [5.08, 1.43, 5.32], [8.33, 5.21, 12.09], [0.84, 0.83, 3.66], [11.48, 12.75, 5.51], [12.41, 6.87, 7.58], [2.29, 4.43, 5.48], [10.83, 6.73, 0.79], [12.81, 9.95, 0.74], [12.23, 9.36, 7.6], [8.61, 1.51, 12.66], [0.02, 6.3, 5.5], [0.09, 2.96, 12.18], [13.17, 6.67, 1.72], [1.25, 11.94, 3.31], [10.14, 0.59, 7.13], [10.18, 4.34, 0.27], [11.74, 4.72, 4.89], [1.5, 0.78, 6.01], [11.59, 4.31, 11.82], [13.52, 12.67, 6.91], [3.48, 11.49, 6.02], [12.66, 7.92, 3.85], [0.13, 1.63, 9.9], [7.43, 12.86, 12.16], [7.94, 3.07, 10.82], [0.41, 2.93, 6.26], [2.43, 1.12, 10.63], [5.59, 9.82, 11.66], [10.74, 0.84, 11.51], [1.12, 10.91, 5.56], [8.26, 12.5, 7.25], [12.55, 11.03, 2.92], [2.42, 7.2, 9.38], [4.54, 10.54, 3.94]], "Ge": [[4.78, 5.36, 13.23], [10.34, 2.92, 10.21], [7.17, 6.03, 6.0], [6.54, 7.36, 2.73], [10.72, 10.92, 13.41], [5.96, 1.19, 1.58], [3.15, 3.43, 11.14], [5.23, 8.31, 4.69], [3.88, 9.99, 7.99], [11.6, 9.09, 9.94], [7.48, 10.18, 1.09], [7.46, 1.17, 4.76], [0.46, 11.77, 13.13], [11.49, 6.85, 11.95], [3.1, 9.94, 11.71], [11.96, 13.16, 1.99], [5.39, 13.22, 9.34], [10.26, 7.16, 6.46], [11.32, 11.24, 11.06], [4.22, 6.51, 10.98], [3.72, 8.22, 1.13], [13.08, 4.51, 2.85]], "S": [[7.91, 9.46, 3.07], [5.78, 8.72, 0.22], [2.7, 11.74, 13.0], [5.65, 11.01, 9.02], [10.03, 9.36, 6.99], [6.01, 7.88, 10.56], [9.99, 12.72, 0.97], [7.07, 0.64, 8.26], [10.02, 7.54, 10.4], [12.36, 3.01, 1.47], [1.73, 4.04, 3.32], [2.35, 8.2, 12.95], [0.03, 0.19, 0.51], [5.62, 4.57, 6.71], [7.86, 1.74, 2.65], [2.86, 9.27, 2.87], [8.85, 5.68, 7.39], [11.36, 3.49, 8.27], [1.35, 4.74, 11.53], [4.51, 4.57, 9.78], [6.94, 5.14, 0.3], [8.93, 9.6, 13.04], [9.15, 2.17, 5.87], [6.57, 12.24, 0.68], [4.13, 3.22, 13.13], [3.4, 7.52, 5.81], [3.83, 6.06, 1.6], [10.08, 12.8, 10.04], [4.44, 0.75, 3.27], [5.44, 0.16, 11.52], [3.49, 0.68, 8.66], [13.18, 8.15, 11.28], [7.56, 5.61, 3.86], [7.6, 12.49, 5.11], [13.45, 11.93, 10.97], [6.85, 8.25, 6.29]]}}, "density": {"method": "The volume that VASP's r²SCAN+rVV10 gave after the learned potential's quench.", "known_error": "It was about 4% under the measured density in 32 chalcogenide glasses and films.", "g_per_cm3": 3.83}, "thermal_conductivity": {"method": "Calculated by the harmonic theory of Allen and Feldman, in r²SCAN+rVV10 without spin, by our plane-wave PAW DFT code. That relaxed the cell's atoms again at its volume, to 0.003 eV/Å, and found its force constants by perturbation theory, at 300 eV and Γ. They were interpolated to 4×4×4 wavevectors, with the long-ranged forces of the Born charges. A mode's diffusivity sums its couplings to the others by the heat flux, and we gave that sum's delta function a Gaussian's standard deviation of 0.57 meV, which is four spacings of the lower half of the modes. The modes have Bose–Einstein statistics, and the structure is frozen at every temperature. Anharmonicity, the long free paths of sound waves, any electrons' heat and a film's interfaces are left out.", "known_error": "It usually reads low, and it failed its check on changes. For about 35 chalcogenide glasses and films at room temperature, it gave a median of about 0.75 of the measured value, and 0.6 to 1.15 for eight in ten. Most bulk selenides read about 0.7, as did Ge₂Sb₂Te₅, the best-measured film, while one laboratory's films and two Te-rich glasses mostly read high. It followed the changes among bulk Ge–Ga–Se glasses, but among like tellurides it did worse than assuming none. Other temperatures are unchecked, and many such glasses soften or crystallise below 600 K.", "at_300_k_w_per_m_k": 0.198, "along_x_y_and_z_at_300_k_w_per_m_k": [0.19, 0.187, 0.216], "by_temperature_w_per_m_k": {"100 K": 0.167, "150 K": 0.184, "200 K": 0.191, "250 K": 0.195, "300 K": 0.198, "400 K": 0.2, "500 K": 0.201, "600 K": 0.202}}, "dielectric_response": {"method": "Perturbation theory in r²SCAN+rVV10 by our DFT code, on one shifted k-point, with the ions' part from the harmonic modes at Γ. One soft mode can dominate that part in a cell.", "known_error": "These weren't checked against measurements, and defect levels in a quenched cell's gap can inflate them. In 99 chalcogenide cells the electronic constant was a median 6% above that of a method in VASP, and the static one 9%. In this cell, the program warned that the k-points may be too few for this response.", "electronic_dielectric_constant": 8.78, "static_dielectric_constant": 12.4, "mean_born_charges_e": {"As": 0.33, "Ge": 2.23, "S": -1.73}}, "run_times": ["r²SCAN+rVV10 relaxation, perturbation theory with a field and Allen–Feldman sums in our DFT code (98 atoms): 730 s on 16 vCPUs (AMD EPYC)."]}